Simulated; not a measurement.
{"series": "MoF6* + H* → MoF5* + HF* on Mo(110)", "what_changes": "the layer that covers the face", "about": "These values are gathered from the members' own records, and the series may have further members that aren't given here. A pair of members is compared in the methods that have both. The methods disagree on it if two put it in opposite orders, each by more than any stated margin, and it's otherwise too close to tell if one is within that margin. Signs are counted likewise. A percentage is null where the mean size is within the margin. Agreement between methods doesn't show that they're right.", "quantities": [{"quantity": "the top above the reactants, in eV", "methods_and_checks": ["Plane-wave PAW DFT. rev-vdW-DF2 made the structures and vibrations, from starts that learned potentials proposed, and r²SCAN+rVV10, optB88-vdW and RPBE are single points on those structures. optB88-vdW is close kin to rev-vdW-DF2, so their agreement shows little. RPBE has no dispersion, so it binds large fragments too weakly, to the slab and to each other. A star marks what is adsorbed. Energies are electronic, with no zero-point energy unless they say so. PET-MAD ran with D3 dispersion. A covered cell keeps its whole layer, and no barrier to getting through that is counted. Against 15 barriers of small molecules on Ru, Rh, Ir and NiAl, derived from measurements (three are those of functionals that match molecular beams, one of them RPBE), the mean absolute error was 0.41 eV (46% of the mean size) in rev-vdW-DF2, 0.50 (55%) in r²SCAN+rVV10, 0.35 (39%) in optB88-vdW and 0.16 (18%) in RPBE. On average rev-vdW-DF2 put the 7 from the gas 0.56 eV (77%) too low, the 5 splittings on the surface 0.29 eV (31%) too low and the 3 recombinations 0.28 eV (22%) too high. In rev-vdW-DF2, 29 differences between them of over 0.2 eV (0.87 on average) were 58% off, and 86% had the right sign. So rev-vdW-DF2 missed our pass mark (0.2 eV and 25%, with differences under 50% off and 85% right in sign). RPBE met it. Trends between faces are barely tested. No measured case had a halogen, a precursor or a large ligand, or was on Mo or a silicide. That check is of clean faces. Among spectators only two values were checked, water's binding among O on Ru and CO's barrier to burning among O on Rh (with 0.44 of a layer, against the measured 0.5), and the mean absolute error was 0.18 eV (20% of the mean size) in rev-vdW-DF2, 0.33 (37%) in r²SCAN+rVV10, 0.18 (21%) in optB88-vdW and 0.27 (30%) in RPBE. These are too few for a pass."], "members": [{"member": "H*, 6 in the cell, or 5.3 a nm²", "note": "On the lowest proposed path DFT couldn't converge this step's saddle, so the barrier is only an estimate, which may be too high or too low.", "rev-vdW-DF2": 0.94, "r²SCAN+rVV10": 0.9, "optB88-vdW": 0.97, "RPBE": 0.84}, {"member": "H*, 12 in the cell, or 10.7 a nm²", "note": "Its own record lists doubts.", "rev-vdW-DF2": 1.24, "r²SCAN+rVV10": 1.29, "optB88-vdW": 1.34, "RPBE": 1.42}], "agreement": {"margin": 0.05, "all methods but RPBE": {"on_each_member's_sign": {"agree": 2, "disagree": 0}, "on_each_pair's_order": {"agree": 1, "disagree": 0}}, "all methods": {"on_each_member's_sign": {"agree": 2, "disagree": 0}, "on_each_pair's_order": {"agree": 1, "disagree": 0}}, "r²SCAN+rVV10 against rev-vdW-DF2": {"on_each_member's_sign": {"agree": 2, "disagree": 0}, "on_each_pair's_order": {"agree": 1, "disagree": 0}, "mean_difference": 0.005, "mean_absolute_difference_as_percent_of_the_mean_size": 4.1, "mean_absolute_difference_in_changes_between_members_as_percent_of_their_mean_size": 30.0}, "optB88-vdW against rev-vdW-DF2": {"on_each_member's_sign": {"agree": 2, "disagree": 0}, "on_each_pair's_order": {"agree": 1, "disagree": 0}, "mean_difference": 0.065, "mean_absolute_difference_as_percent_of_the_mean_size": 6.0, "mean_absolute_difference_in_changes_between_members_as_percent_of_their_mean_size": 23.3}, "RPBE against rev-vdW-DF2": {"on_each_member's_sign": {"agree": 2, "disagree": 0}, "on_each_pair's_order": {"agree": 1, "disagree": 0}, "mean_difference": 0.04, "mean_absolute_difference_as_percent_of_the_mean_size": 12.8, "mean_absolute_difference_in_changes_between_members_as_percent_of_their_mean_size": 93.3}}}]}